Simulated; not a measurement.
{"formula": "CsCeReN4", "space_group": "P2_1/m", "property": "refractive index and optical absorption", "method": {"name": "r²SCAN by independent particles, moved to HSE06's gap, without excitons, local fields, phonons or spin–orbit coupling", "program": "dft", "known_error": "In our tests on 54 crystals with direct gaps over 1.2 eV, it missed the refractive index measured below the gap by 3% on average, while Abbe numbers were about a quarter too high, and absorption near the edge was often only half the measured."}, "notes": ["If p, d or f levels of Re form a band edge, spin–orbit coupling mixes them, which can brighten a weak or forbidden transition, though not one that parity forbids, and can shrink the spread between polarisations. r²SCAN misplaces the f levels of Ce, so the transitions from or to them are unreliable.", "The onsets share the error of HSE06's gap. In our three tests on gaps that end in an empty f level, HSE06 without spin–orbit coupling lay 0 to 1.1 eV above the measured optical gap.", "Coordinates of k are in the reciprocal axes of the conventional cell.", "The remaining notes are on the crystal's structure and ground state.", "The gap in r²SCAN is typically 20 to 30% too narrow, by our tests."], "caution": "Some of these results are doubtful; see the notes after them.", "structure": {"cell": {"a": 6.131, "b": 6.002, "c": 8.275, "beta": 106.57}, "sites": [["Cs", "2e", 0.2192, 0.25, 0.4338], ["Ce", "2e", 0.2855, 0.25, 0.9497], ["Re", "2e", 0.755, 0.25, 0.8582], ["N", "2e", 0.9406, 0.25, 0.7241], ["N", "2e", 0.958, 0.25, 0.0593], ["N", "4f", 0.4394, 0.5146, 0.1567]], "relaxed_in": "r²SCAN", "starting_structure": "a calculated one from the Alexandria database"}, "values": {"refractive_index_at_long_wavelengths": 2.39, "electronic_permittivity": 5.73, "refractive_index_at_589_nm": 2.74, "refractive_index_at_589_nm_by_polarisation": {"perpendicular to the ab plane": 2.32, "along b": 2.74, "along a": 3.09}, "birefringence_at_long_wavelengths": 0.452, "birefringence_at_589_nm": 0.765, "abbe_number": null, "onset_of_direct_absorption_at_1_per_μm_eV": 2.46, "onset_above_band_gap_eV": 0.07, "onset_of_direct_absorption_at_10_per_μm_eV": 2.57, "direct_absorption_at_589_nm_per_μm": 0, "efficiency_of_an_ideal_solar_cell_0.5_μm_thick_by_direct_absorption_percent": 12.8}, "ground_state": {"method": "r²SCAN", "program": "dft", "energy_above_hull_meV_per_atom": 59, "magnetic_order": "none"}, "notes_on_the_results": {"notes": ["Every transition is moved up by 1.00 eV, which makes the least direct gap 2.45 eV, as in HSE06. The band gap in HSE06 is 2.39 eV, and without phonons nothing is absorbed between the two.", "The transition across r²SCAN's least direct gap, at a point near k = (0.23, 0, 0.25), is weak: its Kane energy 2|p|²/m is 0.04 eV, as a mean over polarisations. No transition at that point up to 3.0 eV higher has a mean Kane energy of 1 eV.", "Some polarisation reaches 1 per μm at 2.45 eV, and at 2.66 eV all of them do, a spread of 0.21 eV. The first polarisation lies along b and the last nearly perpendicular to the ab plane, 90° apart.", "Up to 9 eV, the mean ε₂, smoothed by 0.1 eV, has peaks of 7.0 at 2.9 eV, 5.2 at 5.1 eV, 4.5 at 6.5 eV and 5.3 at 8.3 eV.", "The mean index rises by 0.9056 from 656 to 486 nm, for an Abbe number of 1.9, which doesn't count, since the crystal absorbs at or near those wavelengths.", "Sunlight (AM1.5G) offers 7.7 mA/cm² above the band gap of 2.39 eV, of which a film 500 nm thick on a mirror, with no reflection at its front, absorbs 6.7 by direct transitions. With only the radiative loss of a perfect absorber with that gap, a film's efficiency would be 12.8%.", "Spin–orbit coupling, which is left out, narrows the least direct gap by 0.10 eV, and may move the onsets by as much."]}, "run_times": {"this_property": ["HSE06 single point with band energies (14 atoms, 75 k-points, bands at 9 k-points): 6.9 min on 16 vCPUs (Intel Xeon).", "r²SCAN single point with independent-particle optics (14 atoms, 60 k-points, 30-point k-mesh for the optics, 146 bands, k·p interpolation between the k-points): 99 s on 4 vCPUs (Intel Xeon).", "r²SCAN single point with independent-particle optics (14 atoms, 60 k-points, 1 k-point for the optics, 55 empty bands): 41 s on 4 vCPUs (Intel Xeon).", "Together these used 2.0 vCPU-hours."]}}